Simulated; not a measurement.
{"formula": "LiCeSn", "space_group": "P6_3mc", "property": "a calculation that gave no result", "of": {"calculation": "a calculation of field gradients", "settings": {"element": "Li", "spin_orbit": false}}, "method": {"name": "a calculation of field gradients, for the crystal as relaxed in r²SCAN", "program": "dft"}, "notes": ["The remaining notes are on the crystal's structure and ground state.", "r²SCAN leaves the 4f electron of trivalent Ce at the Fermi level, which can make an insulator a metal. A partly filled 4f shell has several states in r²SCAN, and a calculation can end in one that is up to 0.1 eV per atom above the lowest.", "r²SCAN can give a metal moments that are too large, or that the real one lacks, and can choose the wrong order."], "caution": "The crystal's structure or ground state is in some doubt; see the notes after the results.", "structure": {"cell": {"a": 9.588, "c": 7.892}, "sites": [["Li", "2b", "1/3", "2/3", 0], ["Li", "6c", 0.1669, 0.8331, 0.3728], ["Ce", "2a", 0, 0, 0.1667], ["Ce", "6c", 0.4876, 0.5124, 0.6705], ["Sn", "2b", "1/3", "2/3", 0.3991], ["Sn", "6c", 0.1667, 0.8333, 0.9404]], "relaxed_in": "r²SCAN", "starting_structure": "a calculated one from the Materials Project"}, "ground_state": {"method": "r²SCAN", "program": "dft", "energy_above_hull_meV_per_atom": 0, "magnetic_order": "ferrimagnetic", "kind_of_order_is_decided_in_this_method": false}, "notes_on_the_results": {"notes": ["It was stopped before it finished.", "The remaining notes are on the crystal's structure and ground state.", "The magnetic order is undecided, since the lowest states are too close to rank with confidence.", "A further run with spin–orbit coupling ended with markedly other moments than the ground state's, which may or may not be the coupling's doing."]}, "run_times": {"this_calculation": ["r²SCAN single point with electric field gradients, with its SCF unconverged (24 atoms, 300 k-points, spin-polarised): 3.6 h on 16 vCPUs (AMD EPYC).", "r²SCAN single point with electric field gradients, unfinished (24 atoms, 300 k-points, spin-polarised): 5.0 h on 16 vCPUs (AMD EPYC).", "Together these used 138 vCPU-hours."]}}